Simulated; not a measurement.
{"formula": "Fe2Al4Si5O18", "space_group": "Cccm", "property": "surface energy and band edges", "of": {"face": "(1 1 0)", "termination": "half a plane of Al2Si2, with 4 O at 0.20 Å beneath it as cut"}, "method": {"name": "r²SCAN+U (U = 2.5 eV on Fe) on a slab", "program": "dft"}, "notes": ["The cut leaves half of one plane on each side, and a face that ends in a whole plane can have very different values.", "The cut breaks 8.6 Fe–O (2.16 to 2.19 Å), 4.3 Al–O (1.75 to 1.76 Å) and 4.3 Si–O (1.63 Å) bonds per nm², for the two new faces together.", "In the slab, the orbitals that have a U started from the crystal's own filling. The free atoms were slightly shaken. The outer ions' other fillings weren't searched, and one may lie lower.", "The slab is bare and stoichiometric. A learned potential (PET-OMat) chose its cut and starting positions, from which r²SCAN+U relaxed it.", "The remaining notes are on the crystal's structure and ground state.", "In our tests on oxides, the gap in r²SCAN with a U missed measured ones by 0.5 eV on average, and was about as often too wide as too narrow.", "r²SCAN+U can choose the wrong magnetic order, or give one to a crystal that really has none."], "caution": "Some of these results are doubtful; see the notes after them.", "values": {"surface_energy_J_per_m2": null, "ionisation_energy_eV": null, "electron_affinity_eV": null}, "structure": {"cell": {"a": 9.861, "b": 17.274, "c": 9.303}, "sites": [["Fe", "8h", 0, 0.1632, 0.25], ["Al", "8k", 0.25, 0.25, 0.2497], ["Al", "8l", 0.193, 0.0498, 0], ["Si", "4a", 0, 0, 0.25], ["Si", "8l", 0.0793, 0.3097, 0], ["Si", "8l", 0.2334, 0.6346, 0], ["O", "8l", 0.0759, 0.6618, 0], ["O", "8l", 0.1867, 0.3784, 0], ["O", "8l", 0.2488, 0.5435, 0], ["O", "16m", 0.0851, 0.061, 0.1516], ["O", "16m", 0.1041, 0.2553, 0.1421], ["O", "16m", 0.1964, 0.1731, 0.3575]], "relaxed_in": "r²SCAN+U (U = 2.5 eV on Fe)", "starting_structure": "a measured one from the Crystallography Open Database", "slab": {"atoms": 116, "thickness_A": 17.1, "surface_cell": {"a": 9.3, "b": 9.95, "gamma": 90.0}}}, "ground_state": {"method": "r²SCAN+U", "program": "dft", "energy_above_hull_meV_per_atom": 6, "magnetic_order": "antiferromagnetic", "kind_of_order_is_decided_in_this_method": false}, "notes_on_the_results": {"notes": ["Those differ slightly, which adds to the error of any difference between the runs, and can by itself fail a check.", "The slab, or the cell that it's set against, may not have kept the crystal's state of spins and orbitals. So its figures are unreliable, and none is given as a value.", "The remaining notes are on the crystal's structure and ground state.", "The magnetic order is undecided, since the lowest states are too close to rank with confidence.", "The gap depends on the order: in r²SCAN+U and on the same k-points, another state, with a net moment of 4.0 μB per formula unit, has a gap that is 0.16 eV narrower."], "on_the_method": {"known_error": "None applies, since it gives no value."}}, "run_times": {"this_property": ["The learned potential PET-OMat, first guess at the structure, which DFT may not use (58 atoms): 15 s on 4 vCPUs (Intel Xeon).", "The learned potential PET-OMat, screening and relaxations of candidate slabs, 10 runs: from 9 s (at most 96 atoms) to 29 min (at most 200 atoms, 12 faces) on 16 vCPUs, summing to 49 min.", "r²SCAN+U relaxation in a fixed cell, 4 runs (spin-polarised): from 4.2 min (116 atoms, 4 k-points, cell with vacuum, 7 steps) to 6.9 min (58 atoms, 24 k-points, 8 steps) on 16 vCPUs (AMD EPYC), summing to 21 min.", "r²SCAN+U single point, 11 runs (spin-polarised): from 16 s (58 atoms, 3×3×3 k-mesh) to 26 min (174 atoms, 9 k-points, cell with vacuum) on 16 vCPUs (AMD EPYC), summing to 60 min.", "r²SCAN+U single point, 3 runs (174 atoms, 36 k-points, spin-polarised, cell with vacuum): 26 to 59 min each on 32 vCPUs, summing to 2.2 h.", "r²SCAN+U single point, with its SCF unconverged (174 atoms, 9 k-points, spin-polarised, cell with vacuum): 97 min on 32 vCPUs (AMD EPYC).", "r²SCAN+U single point (174 atoms, 9 k-points, spin-polarised, cell with vacuum): 12 h on 32 vCPUs (Intel Xeon).", "r²SCAN+U single point with band energies, 2 runs (58 atoms, bands at 1 k-point, spin-polarised): 16 s (8 k-points) and 26 s (3×3×3 k-mesh) on 16 vCPUs (AMD EPYC).", "HSE06 single point (58 atoms, 8 k-points, spin-polarised): 85 s on 32 vCPUs (AMD EPYC).", "Together these used 537 vCPU-hours.", "These runs were for 5 cuts of its faces together."]}}